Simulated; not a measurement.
{"property": "hyperfine couplings of a paramagnetic defect, as ESR and ENDOR would see them", "host": "polar orthorhombic HfO₂", "formula": "HfO2", "defect": "Al on a site of Hf next to Sc on a site of Hf", "symbol": "Al_Hf–Sc_Hf", "charge": -1, "spin_S": "1/2", "method": "Every coupling is calculated by DFT, and not measured, in the plane-wave PAW program VASP 6.6.1 (a patched build), with the tensors as in Szász, Hornos, Marsman and Gali (Phys. Rev. B 88, 075202). Each is under its method's name: the screened hybrid HSE06; DD-PBE0, an unscreened hybrid with a share of 1/ε∞ = 0.212 of exact exchange (with ε∞ from r²SCAN in our DFT code); the meta-GGA r²SCAN; or the GGA PBEsol. With less exact exchange a trapped carrier tends to spread further. The cell has 144 sites, on r²SCAN's lattice from our DFT code, with the Γ point alone, a cutoff of 400 eV and the PAW files Al_GW, Hf_sv, O and Sc_sv. The starting structure and the spin came from an earlier search over sites, shapes and spins, in r²SCAN and HSE06 in our DFT code. HSE06 relaxed it at that spin, aiming at forces under 0.05 eV/Å. Each method was then made self-consistent at that one structure and spin, from HSE06's orbitals. The contact term includes VASP's perturbative term for the core's polarisation at O and Sc, which VASP finds with a GGA's potential in every method. It leaves out the frozen core's polarisation at Al and Hf. No quadrupole coupling is given for Hf, as the field gradient there depends too much on the PAW file or on spin–orbit coupling. The calculation is scalar-relativistic, with no spin–orbit coupling, and so has no g shift and no orbital term. It has no vibrations either. Nuclear spins, moments and abundances are from EasySpin's table, after Stone (IAEA INDC(NDS)-0658 and 0650).", "lab_check": "For nuclei other than transition-metal guests' own, the method passed its check against 73 measured couplings of 45 centres: HSE06's median error in a coupling's size was 7%, with 65 within 30%. DD-PBE0's was 7%, r²SCAN's 10% and PBEsol's 19%. HSE06's median error in 16 measured quadrupole couplings' sizes was 8%, and 58 of 71 centres had the point group of their source's model. Signs weren't checked, and many of the measured values were read from abstracts or from others' tables. Another 8 measured centres have no finished calculation.", "known_error": "In tests in HSE06 on a few centres, the largest coupling of the atom with the most spin changed by up to 7% in a cell twice as large (5 centres, in SiC, AlN, Si₃N₄ and HfO₂), by up to 3% with a higher cutoff and finer grids (9 centres), and by under 1% when relaxed further (10). In the first two of those tests, weaker couplings changed by up to 11% and 6%. All of those were at the Γ point. For five more centres in smaller cells of InGaZnO₄, In₂O₃ and ZnO, three of them at a mean-value point, the higher cutoff and finer grids changed none by over 4%. In narrower gaps the spin reaches further, and the errors are larger: for Se⁺ in Si, in PBEsol, 512 sites on a mesh changed the nearest Si's coupling by about 20%, and a weaker one by over a factor of two. Each PAW file was tested on a few small radicals or free ions, against all-electron X2C in PySCF in the same functional, with the coupling's operator by our own code. Each isotope below has VASP's error in a for the worst test with s-like spin, and for the worst with pure p or d spin, whose a comes from polarisation alone, where there was such a test. Those errors are percentages of the all-electron HSE06 value, and a positive one lies on the side away from zero. With p or d spin, much of r²SCAN's and PBEsol's difference from HSE06 in a is this error in the core's treatment, so b and the atoms' spins compare the functionals more fairly. The field gradients weren't tested in that way. Quadrupole couplings of B, Zn, Ga, Ge and In may be somewhat off. Searching 61 defects again, with three times the random moves, found a lower state at 7 of their 183 stable charges (4%).", "definitions": "Couplings are for H = S·A·I, with the state's whole spin S, and include the sign of the isotope's magnetic moment. The isotropic part a is the contact term. The axial part b is half of the dipolar principal value of largest size, so an axial tensor has a + 2b along its axis and a − b across it. At g = 2, 28.0 MHz splits a line by 1 mT. Vzz is the electric field gradient's principal value of largest size, and η is |Vxx − Vyy|/|Vzz|. In the methods other than HSE06, b and Vzz are from the principal values whose axes lie nearest to HSE06's. An atom's spin is the net spin, in electrons, of all the space that is nearer to it than to any other atom, so a vacancy's is shared among its neighbours. The parts by angular momentum are those within its PAW sphere, which misses much of a diffuse orbital and can take in some of a neighbour's. Places are in Å from the defect's middle. They and the axes are in the Cartesian frame of the primitive cell below. A small v is a vacancy.", "notes": ["In the search this charge was never the lowest, at any Fermi level in the gap, so it would be seen only out of equilibrium, as after light or irradiation.", "The quadrupole coupling of Al may be somewhat too small, through its PAW file.", "In the search for starts this host's cell held electrons even around isovalent Zr, so a weakly held electron may be partly the host's own."], "structure_in_HSE06": {"in_words": "One Al lies 0.34 Å from a 7-fold site of Hf, with 6 O at 1.91 to 2.03 Å. One Sc lies on a 7-fold site of Hf, with 7 O at 2.04 to 2.57 Å. Those two atoms are 3.99 Å apart.", "atoms_as_element_x_y_z_spin": ["Al 1.45 -1.37 0.08 -0.01", "Sc -1.45 1.37 -0.08 0.00", "O 0.58 0.02 -0.90 0.77", "O 1.77 -0.34 1.67 0.00", "O 2.51 -2.64 1.10 0.00", "O -0.03 -2.28 0.95 0.00", "O 2.88 -0.30 -0.81 0.19", "O 2.18 -2.61 -1.36 0.00", "O -2.21 -0.34 -0.90 0.03", "O -2.82 2.37 1.10 0.00", "O -0.85 0.38 1.71 0.00", "O -0.33 2.61 -1.43 0.00", "O -0.16 2.73 1.12 0.00", "O -3.03 2.40 -1.46 0.00", "O -0.53 -2.49 -1.59 0.01"]}, "spin_on_all_atoms_by_element": {"HSE06": {"Al": -0.01, "Hf": -0.01, "O": 1.02, "Sc": 0.0}, "DD-PBE0": {"Al": -0.01, "Hf": -0.01, "O": 1.02, "Sc": 0.0}, "r²SCAN": {"Al": -0.01, "Hf": -0.01, "O": 1.02, "Sc": 0.0}, "PBEsol": {"Al": -0.01, "Hf": -0.01, "O": 1.02, "Sc": 0.0}}, "isotopes": {"²⁷Al": {"I": "5/2", "γ/2π_MHz/T": 11.103, "Q_barn": 0.1466, "natural_abundance_percent": 100.0, "tests_on_radicals": {"with s-like spin": {"all_electron_a_in_HSE06_MHz": 640, "VASP's_error_percent": {"HSE06": -1, "r²SCAN": -5, "PBEsol": 0}}, "with pure p spin": {"all_electron_a_in_HSE06_MHz": -118, "VASP's_error_percent": {"HSE06": 4, "r²SCAN": 11, "PBEsol": -4}}, "VASP's_error_in_b_in_HSE06_percent": 0}}, "⁴⁵Sc": {"I": "7/2", "γ/2π_MHz/T": 10.359, "Q_barn": -0.22, "natural_abundance_percent": 100.0, "tests_on_radicals": {"with pure d spin": {"all_electron_a_in_HSE06_MHz": -230, "VASP's_error_percent": {"HSE06": 3, "r²SCAN": -24, "PBEsol": 4}}, "with s-like spin": {"all_electron_a_in_HSE06_MHz": 1569, "VASP's_error_percent": {"HSE06": -4, "r²SCAN": 1, "PBEsol": -4}}, "VASP's_error_in_b_in_HSE06_percent": 13}}, "¹⁷O": {"I": "5/2", "γ/2π_MHz/T": -5.774, "Q_barn": -0.0256, "natural_abundance_percent": 0.038, "tests_on_radicals": {"with s-like spin": {"all_electron_a_in_HSE06_MHz": -275, "VASP's_error_percent": {"HSE06": 3, "r²SCAN": 15, "PBEsol": 6}}, "with pure p spin": {"all_electron_a_in_HSE06_MHz": -58.8, "VASP's_error_percent": {"HSE06": 5, "r²SCAN": 69, "PBEsol": 19}}, "VASP's_error_in_b_in_HSE06_percent": 2}}, "¹⁷⁷Hf": {"I": "7/2", "γ/2π_MHz/T": 1.728, "Q_barn": 3.37, "natural_abundance_percent": 18.6, "tests_on_radicals": {"with pure d spin": "none", "with s-like spin": {"all_electron_a_in_HSE06_MHz": 511, "VASP's_error_percent": {"HSE06": 10, "r²SCAN": 10, "PBEsol": 12}}, "VASP's_error_in_b_in_HSE06_percent": -7}}}, "about_the_shells": "No symmetry was imposed on the runs. The approximate point group has those of the crystal's operations that keep the nearby atoms within 0.07 Å (0.2 Å in a flexible network, if its bonds match), and the main spins and their couplings within 15%, in HSE06 or on a mesh if one was run. Spins and tensors are averaged over it, since the supercell and its k-point often have less symmetry than the defect. Where they split like nuclei by more than that, the group found is too low. A shell is the nuclei of one element that lie about as far from the defect's middle and whose principal values match within about 5% of the largest, by symmetry or by chance. Its values are their mean, and its place, neighbours and axis are those of one of them. Only the defect's own atoms, those with the most spin and the most strongly coupled are given, and none that lies nearly as close to the defect's image in the next cell. The values are for one frozen structure, whose spin can be gathered on fewer atoms than ESR finds. A real centre that hops or tunnels between like distortions shows their average, and one on another of the host's sites may differ.", "approximate_point_group": "C1", "shells": [{"nucleus": "²⁷Al", "count": 1, "role": "the defect's own", "place_Å": "1.45 -1.37 0.08", "from_the_nearest_atom_with_the_most_spin_Å": 1.91, "neighbours": "6 O at 1.91 to 2.03 Å", "spin_on_each_atom": {"HSE06": -0.01, "DD-PBE0": -0.009, "r²SCAN": -0.009, "PBEsol": -0.007}, "spin_in_its_sphere_in_HSE06": {"s": -0.003, "p": -0.005, "d": -0.001}, "isotropic_a_MHz": {"HSE06": -30.0, "DD-PBE0": -29.3, "r²SCAN": -27.8, "PBEsol": -25.3}, "axial_b_MHz": {"HSE06": 1.07, "DD-PBE0": 1.05, "r²SCAN": 0.87, "PBEsol": 0.86}, "principal_values_in_HSE06_MHz": [-31.2, -30.9, -27.8], "axis_of_b_in_HSE06": "-0.47 0.79 -0.39", "quadrupole_coupling_eQVzz/h_MHz": {"HSE06": -4.23, "DD-PBE0": -4.26, "r²SCAN": -4.19, "PBEsol": -4.58}, "η_in_HSE06": 0.65}, {"nucleus": "⁴⁵Sc", "count": 1, "role": "the defect's own", "place_Å": "-1.45 1.37 -0.08", "from_the_nearest_atom_with_the_most_spin_Å": 2.57, "neighbours": "7 O at 2.04 to 2.57 Å", "spin_on_each_atom": {"HSE06": -0.002, "DD-PBE0": -0.002, "r²SCAN": -0.003, "PBEsol": -0.002}, "spin_in_its_sphere_in_HSE06": {"s": -0.001, "d": -0.002}, "isotropic_a_MHz": {"HSE06": -4.76, "DD-PBE0": -4.72, "r²SCAN": -5.73, "PBEsol": -4.65}, "core's_part_of_a_in_HSE06_MHz": 0.31, "axial_b_MHz": {"HSE06": 1.26, "DD-PBE0": 1.26, "r²SCAN": 1.17, "PBEsol": 1.11}, "principal_values_in_HSE06_MHz": [-6.08, -5.96, -2.23], "axis_of_b_in_HSE06": "0.84 -0.39 -0.37", "quadrupole_coupling_eQVzz/h_MHz": {"HSE06": -19.8, "DD-PBE0": -19.7, "r²SCAN": -19.5, "PBEsol": -17.7}, "η_in_HSE06": 0.81}, {"nucleus": "¹⁷O", "count": 1, "role": "the one with the most spin in HSE06", "place_Å": "0.58 0.02 -0.90", "neighbours": "1 Al at 1.91 Å, 1 Hf at 2.29 Å and 1 Sc at 2.57 Å", "spin_on_each_atom": {"HSE06": 0.767, "DD-PBE0": 0.749, "r²SCAN": 0.707, "PBEsol": 0.608}, "spin_in_its_sphere_in_HSE06": {"s": 0.012, "p": 0.629}, "isotropic_a_MHz": {"HSE06": -48.7, "DD-PBE0": -45.0, "r²SCAN": -90.6, "PBEsol": -27.7}, "core's_part_of_a_in_HSE06_MHz": 100, "axial_b_MHz": {"HSE06": -117, "DD-PBE0": -115, "r²SCAN": -109, "PBEsol": -91.6}, "principal_values_in_HSE06_MHz": [-283, 68.5, 68.3], "axis_of_b_in_HSE06": "0.95 0.28 0.11", "quadrupole_coupling_eQVzz/h_MHz": {"HSE06": -12.6, "DD-PBE0": -12.2, "r²SCAN": -11.3, "PBEsol": -9.12}, "η_in_HSE06": 0.42}, {"nucleus": "¹⁷O", "count": 1, "place_Å": "2.88 -0.30 -0.81", "from_the_nearest_atom_with_the_most_spin_Å": 2.32, "neighbours": "1 Al at 1.99 Å and 2 Hf at 2.05 to 2.17 Å", "spin_on_each_atom": {"HSE06": 0.188, "DD-PBE0": 0.199, "r²SCAN": 0.215, "PBEsol": 0.246}, "spin_in_its_sphere_in_HSE06": {"s": 0.007, "p": 0.164}, "isotropic_a_MHz": {"HSE06": -43.0, "DD-PBE0": -41.3, "r²SCAN": -51.5, "PBEsol": -31.7}, "core's_part_of_a_in_HSE06_MHz": 26.8, "axial_b_MHz": {"HSE06": -31.8, "DD-PBE0": -33.3, "r²SCAN": -35.6, "PBEsol": -38.6}, "principal_values_in_HSE06_MHz": [-107, -11.6, -10.9], "axis_of_b_in_HSE06": "0.94 -0.31 0.12", "quadrupole_coupling_eQVzz/h_MHz": {"HSE06": -2.15, "DD-PBE0": -2.3, "r²SCAN": -2.5, "PBEsol": -2.97}, "η_in_HSE06": 0.47}, {"nucleus": "¹⁷O", "count": 1, "place_Å": "-2.21 -0.34 -0.90", "from_the_nearest_atom_with_the_most_spin_Å": 2.81, "neighbours": "1 Sc at 2.04 Å and 2 Hf at 2.09 to 2.15 Å", "spin_on_each_atom": {"HSE06": 0.033, "DD-PBE0": 0.035, "r²SCAN": 0.043, "PBEsol": 0.057}, "spin_in_its_sphere_in_HSE06": {"s": 0.001, "p": 0.029}, "isotropic_a_MHz": {"HSE06": -7.65, "DD-PBE0": -7.33, "r²SCAN": -9.93, "PBEsol": -5.78}, "core's_part_of_a_in_HSE06_MHz": 4.82, "axial_b_MHz": {"HSE06": -5.92, "DD-PBE0": -6.19, "r²SCAN": -7.48, "PBEsol": -9.03}, "principal_values_in_HSE06_MHz": [-19.5, -1.8, -1.66], "axis_of_b_in_HSE06": "1.00 -0.04 0.04", "quadrupole_coupling_eQVzz/h_MHz": {"HSE06": 1.58, "DD-PBE0": 1.55, "r²SCAN": 1.47, "PBEsol": 1.4}, "η_in_HSE06": 0.51}, {"nucleus": "¹⁷⁷Hf", "count": 1, "place_Å": "0.90 1.36 -2.73", "from_the_nearest_atom_with_the_most_spin_Å": 2.29, "neighbours": "7 O at 2.03 to 2.29 Å", "spin_on_each_atom": {"HSE06": -0.007, "DD-PBE0": -0.006, "r²SCAN": -0.007, "PBEsol": -0.005}, "spin_in_its_sphere_in_HSE06": {"d": -0.006}, "isotropic_a_MHz": {"HSE06": -9.36, "DD-PBE0": -8.94, "r²SCAN": -9.24, "PBEsol": -7.37}, "axial_b_MHz": {"HSE06": -0.24, "DD-PBE0": -0.23, "r²SCAN": -0.22, "PBEsol": -0.18}, "principal_values_in_HSE06_MHz": [-9.84, -9.2, -9.05], "axis_of_b_in_HSE06": "0.83 0.49 -0.27"}, {"nucleus": "¹⁷⁷Hf", "count": 1, "place_Å": "3.84 1.38 -0.15", "from_the_nearest_atom_with_the_most_spin_Å": 3.61, "neighbours": "7 O at 2.05 to 2.25 Å", "spin_on_each_atom": {"HSE06": -0.001, "DD-PBE0": -0.001, "r²SCAN": -0.001, "PBEsol": 0.0}, "spin_in_its_sphere_in_HSE06": {"d": -0.001}, "isotropic_a_MHz": {"HSE06": -6.58, "DD-PBE0": -6.74, "r²SCAN": -8.3, "PBEsol": -8.47}, "axial_b_MHz": {"HSE06": 0.23, "DD-PBE0": 0.24, "r²SCAN": 0.23, "PBEsol": 0.22}, "principal_values_in_HSE06_MHz": [-6.87, -6.75, -6.11], "axis_of_b_in_HSE06": "-0.49 0.87 0.04"}, {"nucleus": "¹⁷⁷Hf", "count": 1, "place_Å": "3.44 -1.32 -2.64", "from_the_nearest_atom_with_the_most_spin_Å": 3.61, "neighbours": "7 O at 2.06 to 2.33 Å", "spin_on_each_atom": {"HSE06": -0.001, "DD-PBE0": -0.001, "r²SCAN": -0.001, "PBEsol": 0.0}, "spin_in_its_sphere_in_HSE06": {"d": -0.001}, "isotropic_a_MHz": {"HSE06": -3.4, "DD-PBE0": -3.45, "r²SCAN": -4.33, "PBEsol": -4.31}, "axial_b_MHz": {"HSE06": 0.28, "DD-PBE0": 0.29, "r²SCAN": 0.29, "PBEsol": 0.33}, "principal_values_in_HSE06_MHz": [-3.72, -3.64, -2.85], "axis_of_b_in_HSE06": "0.33 0.35 0.88"}], "agreement_between_methods": {"about": "Each is against HSE06. The overlap is 1 − Σ|s − s′|/Σ(|s| + |s′|) over all atoms, and is 1 where their spins are the same. The counts and the mean are over the shells above that have a principal value of 5 MHz or more in HSE06, and the mean is of the changes' sizes, in the principal value whose axis lies nearest to that of HSE06's largest. DD-PBE0 has nearly HSE06's share of exact exchange in this host, so their agreement is little test.", "DD-PBE0": {"overlap_of_the_atoms'_spins": 0.98, "shells_with_the_same_sign_of_a": "7 of 7", "same_strongest_shell": true, "mean_change_in_the_largest_principal_value_percent": 2}, "r²SCAN": {"overlap_of_the_atoms'_spins": 0.94, "shells_with_the_same_sign_of_a": "7 of 7", "same_strongest_shell": true, "mean_change_in_the_largest_principal_value_percent": 14}, "PBEsol": {"overlap_of_the_atoms'_spins": 0.85, "shells_with_the_same_sign_of_a": "7 of 7", "same_strongest_shell": true, "mean_change_in_the_largest_principal_value_percent": 17}}, "host_crystal": {"space_group": "Pca2_1", "primitive_cell_Å": ["0.0000 5.0301 0.0000", "0.0000 0.0000 5.0588", "5.2461 0.0000 0.0000"], "supercell_matrix": [[-2, 1, -1], [1, -2, -1], [-1, -2, 1]], "nearest_image_Å": 12.4}, "run_times": ["a rough start in PBEsol or PBEsol+U, an HSE06 relaxation, and the couplings in HSE06 and then in the three other methods, in VASP (144 atoms): 7,868 s on 16 vCPUs (AMD EPYC)."]}